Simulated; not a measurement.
{"formula": "KCuTe", "space_group": "P6_3/mmc", "property": "spin–orbit splittings at the band edges", "method": {"name": "r²SCAN with spin–orbit coupling", "program": "dft", "known_error": "In our tests on 11 semiconductors with no atom heavier than tellurium, r²SCAN's split-off energies were typically 5% under the measured ones (in Carrier and Wei, arXiv:cond-mat/0403409), while its gaps are usually too narrow, and its spin splittings have had only one test against measurement (Sakano et al., arXiv:1205.3005)."}, "notes": ["The bands, and so the gap, were made self-consistent with spin–orbit coupling, with no atom moved.", "The crystal has an inversion, which with time reversal keeps every level twofold, so no band's spins are split.", "The remaining notes are on the crystal's structure and ground state.", "r²SCAN+rVV10 puts Cu's and Ag's filled d levels too high, so such a compound's gap is typically 0.6 to 1.1 eV too narrow, and can close.", "With spin–orbit coupling a gap in r²SCAN+rVV10 is usually too narrow, so it needn't be nearer the real one than the gap without."], "structure": {"cell": {"a": 4.424, "c": 9.887}, "sites": [["K", "2a", 0, 0, 0], ["Cu", "2c", "1/3", "2/3", 0.25], ["Te", "2d", "1/3", "2/3", 0.75]], "relaxed_in": "r²SCAN+rVV10", "starting_structure": "a measured one from the Crystallography Open Database"}, "values": {"r²SCAN_gap_without_the_coupling_eV": 1.16, "r²SCAN_gap_with_the_coupling_eV": 1.04, "valence_top_at": "Γ", "conduction_bottom_at": "Γ", "valence_spin_splitting_meV": 0, "valence_spin_splitting_coefficient_α_eV_Å": 0, "conduction_spin_splitting_meV": 0, "conduction_spin_splitting_coefficient_α_eV_Å": 0}, "ground_state": {"method": "r²SCAN+rVV10", "program": "dft", "energy_above_hull_meV_per_atom": 2, "magnetic_order": "none"}, "notes_on_the_results": {"notes": ["Without the coupling, neither edge is a threefold level that lies clear of the other bands, so no split-off energy is given."]}, "run_times": {"this_property": ["r²SCAN single point, 2 runs (6 atoms): 4 s (75 k-points) and 8 s (324 k-points) on 4 vCPUs (AMD EPYC).", "r²SCAN single point with band energies, 2 runs (6 atoms, 75 k-points): 7 s (bands at 3 k-points) and 9 s (bands at 60 k-points) on 4 vCPUs (AMD EPYC).", "r²SCAN+SOC single point with band energies (6 atoms, 75 k-points, with a search for the band edges over many further k-points): 7 s on 16 vCPUs (AMD EPYC).", "Together these used 3.7 vCPU-minutes."]}}